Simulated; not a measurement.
{"formula": "CAs2O5", "space_group": "P1", "property": "large polarons", "method": {"name": "r²SCAN+rVV10, by Fröhlich's model and Feynman's solution of it, from the band masses, the Born charges and the vibrations at Γ, with the response to a field in r²SCAN", "program": "dft", "known_error": "In our tests on six simple semiconductors and halides, the electrons' coupling lay within 20% of the value that follows from measurements in five (listed by Devreese, arXiv:cond-mat/0004497) and was half of it in CuCl (whose measured phonon we took from memory), and holes, edges of d or f bands and compounds of Pb, Bi or Po weren't tested."}, "notes": ["Spin–orbit coupling is left out. Where an edge is made of the levels of As, other than s levels, it can change that carrier's mass severalfold, and the other values change with the mass.", "Masses are in electron masses, at the polar phonons' energy from each band edge, and α is the Fröhlich coupling. The model leaves out short-range forces, which can trap a carrier whatever its α.", "Here k is in the reciprocal vectors of the cell that is given.", "The remaining notes are on the crystal's structure and ground state.", "The gap in r²SCAN+rVV10 is typically 20 to 30% too narrow, by our tests."], "caution": "Some of these results are doubtful; see the notes after them.", "values": {"electron_frohlich_coupling": null, "electron_polaron_binding_meV": null, "electron_polaron_mass_m_e": null, "hole_frohlich_coupling": 4.76, "hole_polaron_binding_meV": 323, "hole_polaron_mass_m_e": null, "mean_longitudinal_polar_phonon_meV": 63}, "structure": {"cell": {"a": 4.555, "b": 4.905, "c": 5.516, "alpha": 93.15, "beta": 98.22, "gamma": 112.85}, "sites": [["C", "1a", 0, 0, 0], ["As", "1a", 0.0917, 0.5848, 0.6876], ["As", "1a", 0.4907, 0.0716, 0.3781], ["O", "1a", 0.0308, 0.7403, 0.9819], ["O", "1a", 0.2173, 0.2023, 0.1733], ["O", "1a", 0.1822, 0.9291, 0.5587], ["O", "1a", 0.6793, 0.4418, 0.5317], ["O", "1a", 0.7879, 0.0506, 0.8745]], "relaxed_in": "r²SCAN+rVV10", "starting_structure": "a calculated one from the Alexandria database"}, "ground_state": {"method": "r²SCAN+rVV10", "program": "dft", "energy_above_hull_meV_per_atom": 57, "magnetic_order": "none"}, "notes_on_the_results": {"notes": ["ε∞ is 3.28 and ε₀ is 7.20, and 1/ε∞ − 1/ε₀, as a mean over directions, is 0.161. The longitudinal polar modes that screen most lie between 20 and 159 meV. One mean stands for them only roughly.", "Electrons, at a point near k = (−0.3, 0.42, 0.49): the conductivity mass is 2.0, and α uses ⟨√m⟩² = 2.1. Summed over the polar modes, α is 3.66, and with a mean phonon of 63 meV the length √(ħ/2mω) is 5.4 Å. The polaron is bound by 242 meV, and its mass is 4.8. So heavy a carrier, with so short a length, may really be a small polaron, which this model doesn't describe. None of these numbers for the electrons counts as a value, since in r²SCAN+rVV10 another valley at a point near k = (0.13, −0.07, 0.18), or a flat stretch of the band, lies within 0.05 eV of their edge, and the model leaves that out.", "Holes, at a point near k = (0.46, −0.52, 0.27): the conductivity mass is 1.9, and α uses ⟨√m⟩² = 3.4. Summed over the polar modes, α is 4.76, and with a mean phonon of 63 meV the length √(ħ/2mω) is 4.2 Å. The polaron is bound by 323 meV, and its mass is 34. With the band's anisotropy, the coupling is taken to add to the polaron's mass as α = 7.26 would in a round band. By direction and band, the masses run from about 0.74 to 32 or more, so one mass stands for them only roughly. The polaron's mass counts as no value, since at so strong a coupling it rises steeply with any error in α, and the carrier may trap itself.", "The remaining notes are on the crystal's structure and ground state.", "The crystal's relaxation moved far from the starting structure."]}, "run_times": {"this_property": ["r²SCAN+rVV10 finite-difference Γ-point phonons with their ground state (8 atoms, 100 k-points): 85 s on 16 vCPUs (Intel Xeon).", "r²SCAN DFPT permittivity and Born charges with their ground state (8 atoms, 100 k-points, further k-points of its own for the field's response): 13 s on 16 vCPUs (Intel Xeon).", "r²SCAN+rVV10 single point with band energies, 2 runs (8 atoms, 100 k-points, bands at 392 k-points): 12 to 38 s each on 16 vCPUs (Intel Xeon).", "r²SCAN+rVV10 single point with band energies (8 atoms, 100 k-points, bands at 15 k-points): 9 s on 4 vCPUs (Intel Xeon).", "Together these used 40 vCPU-minutes."]}}